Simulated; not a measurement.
{"formula": "Ca13Nb3Si8O36", "space_group": "P1", "property": "band gap and magnetic moments under pressure", "method": {"name": "r²SCAN, from cells of slightly less and more volume with the shape and atoms relaxed, at 0 K", "program": "dft", "known_error": "In our tests of r²SCAN on nine mostly stiff crystals without moments, the gap's dE/d ln V was on average 1.0 eV from the measured one and its dE/dP 7 meV per GPa, though a soft crystal's error per GPa can be many times that, and those tests say nothing of a magnet's slopes."}, "notes": ["The remaining notes are on the crystal's structure and ground state.", "r²SCAN can choose the wrong magnetic order, or give one to a crystal that really has none."], "caution": "Some of these results are doubtful; see the notes after them.", "values": {"gap_slope_with_pressure_meV_per_GPa": null, "gap_slope_with_log_volume_eV": null, "least_direct_gap_slope_with_log_volume_eV": null, "log_moment_slope_with_log_volume": null, "hydrostatic_bulk_modulus_GPa": 101}, "structure": {"cell": {"a": 7.306, "b": 10.432, "c": 10.824, "alpha": 89.8, "beta": 70.73, "gamma": 89.8}, "sites": [["Ca", "1a", 0, 0, 0], ["Ca", "1a", -0.0018, 0.3092, 0.4978], ["Ca", "1a", 0.1333, 0.5187, 0.7359], ["Ca", "1a", 0.2931, 0.018, 0.4012], ["Ca", "1a", 0.3126, 0.2794, 0.8824], ["Ca", "1a", 0.4256, 0.8043, 0.641], ["Ca", "1a", 0.4436, 0.5006, 0.1321], ["Ca", "1a", 0.4965, 0.3196, 0.5091], ["Ca", "1a", 0.4978, -0.0001, 0.0084], ["Ca", "1a", 0.6137, 0.5275, 0.7614], ["Ca", "1a", 0.6419, 0.7834, 0.2421], ["Ca", "1a", 0.9298, 0.4883, 0.1496], ["Ca", "1a", 0.9286, 0.8051, 0.6408], ["Nb", "1a", 0.1225, 0.7888, 0.2523], ["Nb", "1a", 0.8134, 0.0135, 0.3852], ["Nb", "1a", 0.8173, 0.2922, 0.8795], ["Si", "1a", 0.1961, 0.0949, 0.6812], ["Si", "1a", 0.1973, 0.2097, 0.1885], ["Si", "1a", 0.3031, 0.7265, 0.9487], ["Si", "1a", 0.3052, 0.5934, 0.4417], ["Si", "1a", 0.626, 0.22, 0.1957], ["Si", "1a", 0.6253, 0.0736, 0.6994], ["Si", "1a", 0.7377, 0.7104, 0.9608], ["Si", "1a", 0.74, 0.5941, 0.449], ["O", "1a", 0.0008, 0.9033, 0.4271], ["O", "1a", 0.039, 0.1462, 0.816], ["O", "1a", 0.0415, 0.1512, 0.3219], ["O", "1a", 0.1589, 0.6671, 0.087], ["O", "1a", 0.1732, 0.9476, 0.6461], ["O", "1a", 0.1792, 0.3614, 0.1708], ["O", "1a", 0.2013, 0.6813, 0.5669], ["O", "1a", 0.215, 0.1326, 0.0562], ["O", "1a", 0.2227, 0.18, 0.551], ["O", "1a", 0.2535, 0.4454, 0.4746], ["O", "1a", 0.2801, 0.8791, 0.9456], ["O", "1a", 0.284, 0.6411, 0.3038], ["O", "1a", 0.3069, 0.659, 0.815], ["O", "1a", 0.3528, 0.885, 0.2183], ["O", "1a", 0.4002, 0.1731, 0.2197], ["O", "1a", 0.4, 0.1121, 0.714], ["O", "1a", 0.4075, 0.4016, 0.7076], ["O", "1a", 0.5154, 0.6795, 0.9586], ["O", "1a", 0.5405, 0.6178, 0.4106], ["O", "1a", 0.5785, 0.3806, 0.9432], ["O", "1a", 0.5835, 0.9182, 0.4348], ["O", "1a", 0.6391, 0.3709, 0.2113], ["O", "1a", 0.6475, 0.1464, 0.8257], ["O", "1a", 0.6485, 0.9224, 0.708], ["O", "1a", 0.6663, 0.1457, 0.3171], ["O", "1a", 0.7121, 0.6665, 0.5848], ["O", "1a", 0.7341, 0.6257, 0.0879], ["O", "1a", 0.7476, 0.1605, 0.0535], ["O", "1a", 0.7515, 0.8598, 0.9987], ["O", "1a", 0.7567, 0.1285, 0.5544], ["O", "1a", 0.7833, 0.4435, 0.45], ["O", "1a", 0.8726, 0.6637, 0.8191], ["O", "1a", 0.8861, 0.372, 0.7166], ["O", "1a", 0.8895, 0.6664, 0.3215], ["O", "1a", 0.9149, 0.9206, 0.2183], ["O", "1a", 0.9924, 0.3846, 0.9381]], "relaxed_in": "r²SCAN", "starting_structure": "a calculated one from the Materials Project"}, "ground_state": {"method": "r²SCAN", "program": "dft", "energy_above_hull_meV_per_atom": 12, "band_gap_eV": 0.87, "magnetic_order": "ferromagnetic", "kind_of_order_is_decided_in_this_method": false}, "notes_on_the_results": {"notes": ["With 2% less and more volume (steps of 0.02 in ln V), and the shape and atoms relaxed, in the same magnetic order, the pressure changes by +2.11 and −1.93 GPa, which is a bulk modulus of 101 GPa. Each 1% of volume changes a by 0.29%, b by 0.28% and c by 0.42%, and the angles too.", "The r²SCAN gap changes by −15 meV when squeezed and by +28 meV when stretched. Those make no single slope. The squeezed side alone gives a dE/d ln V of 0.75 eV and the stretched side 1.42, and neither counts as a result.", "The least direct gap changes by −16 meV when squeezed and by +28 meV when stretched. Those make no single slope. The squeezed side alone gives a dE/d ln V of 0.78 eV and the stretched side 1.42, and neither counts as a result.", "The moments are too weak for a slope, at 0.019 μB per atom. From the squeezed cell to the stretched one, the integral of the spin density's size is 0.019, 0.019 and 0.019 μB per atom.", "The remaining notes are on the crystal's structure and ground state.", "The magnetic order is undecided, since the lowest states are too close to rank with confidence. The spins lie 7.3 Å or more apart and hardly couple, so they would be paramagnetic at all but the lowest temperatures.", "Without a U, the gap in r²SCAN of a compound with moments on an open d shell can be several times too narrow."]}, "run_times": {"this_property": ["r²SCAN relaxation in a fixed cell, 9 runs (60 atoms, 48 k-points, spin-polarised): from 7.6 min (6 steps) to 16 min (8 steps) on 16 vCPUs (Intel Xeon), summing to 1.8 h.", "r²SCAN single point with band energies, 3 runs (60 atoms, 48 k-points, bands at 26 k-points, spin-polarised): 2.6 to 4.0 min each on 16 vCPUs (Intel Xeon), summing to 10 min.", "Together these used 31 vCPU-hours."]}}